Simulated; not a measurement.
{"material": "I4/mmm SrGa₄(101) on P6/mmm LaCu₂(10-10)", "family": "joints between two conductors", "design": {"substrate": "LaCu2", "film": "SrGa4", "fit": 1}, "method": "One abrupt interface between two stoichiometric slabs in vacuum, at 0 K, with the film strained to the substrate. Indices are on the axes of each space group's standard setting. Each crystal was relaxed beforehand in r²SCAN+rVV10 in VASP. The learned potential PET-MAD ranked its faces and endings, and with D3 chose the arrangement, and but for magnetic metals and some other magnets set the film's thinning and inner displacements and each slab's far face, which DFT holds as they are. r²SCAN+rVV10 in our DFT code (PAW, 480 eV, dipole correction) relaxed up to 6 Å on each side of the interface, and the same atoms of each slab alone, for up to three pairs of endings. The values are those of the pair with the highest work of separation less the cost of its two cuts, which is the potential's less what the bare slabs gain in DFT.", "check_against_measurements": {"summary": "The works were compared with published values for 30 pairs. The 6 pairs of solid elements, whose values rest on estimated surface energies, were 0.27 J/m² off (root mean square), but the 24 of a metal on a carbide, nitride or boride, mostly measured as liquid drops and then raised by 28% (the median by which the solid metals' calculated surface energies exceed their liquids' measured surface tensions), were 1.3 J/m² too high on average, and their differences hardly beat predicting none (1.15 against 1.26 J/m²). The work functions of 41 faces, nearly all of elements, were 0.31 eV off, and 0.11 eV too low on average. Works between other compounds, and the distance, are unchecked. About a fifth of the library was added after this comparison: most of its magnets, ordered alloys and semimetals, every crystal of over 24 atoms, and those with Pr, Nd or a noble gas.", "properties": {"work of separation": {"bar": "missed, with an error in a change of 1.18 J/m², against a bar of 0.45 and 1.44 for predicting no change", "least_change_taken_as_resolved": "1.45 J/m²"}, "contact potential": {"bar": "missed, with an error in a change of 0.41 eV, against a bar of 0.30 and 0.82 for predicting no change", "least_change_taken_as_resolved": "0.45 eV"}}}, "warnings": ["Nothing tests how far the two crystals would react in time, or whether this interface could be grown. Other faces, endings or oxygen contents can give very different values."], "substrate": {"formula": "LaCu2", "space_group": "P6/mmm", "lattice_lengths_A": [4.283, 4.283, 3.848], "face": "(10-10)", "cells_in_the_ending": 1, "outer_planes_before_relaxing": "Cu, La at 1.2 Å, Cu at 2.5 Å", "on_the_relaxed_bare_face": "each element's outermost atom lies at a depth of 0.0 Å for Cu and 1.1 Å for La", "bare_work_function_eV": 4.0}, "film": {"formula": "SrGa4", "space_group": "I4/mmm", "lattice_lengths_A": [4.405, 4.405, 10.643], "face": "(101)", "cells_in_the_ending": 1, "outer_planes_before_relaxing": "Ga, Ga at 0.5 Å, Sr at 1.6 Å, Ga at 2.6 Å", "on_the_relaxed_bare_face": "each element's outermost atom lies at a depth of 0.0 Å for Ga and 1.3 Å for Sr", "note": "The lattice lengths are the unstrained crystal's, and the bare levels the strained film's.", "bare_work_function_eV": 4.27}, "fit": "2 cells of SrGa₄(101) on 3 of LaCu₂(10-10), with [010] along [1-210], in 49.4 Å² and 66 atoms; the film is strained by +0.2% and −2.8% in the plane and +1.7% along its normal", "values": {"work_of_separation_J_per_m2": 2.68, "shortest_distance_across_A": 2.43, "contact_potential_eV": 0.27}, "standard_errors": {"work_of_separation_J_per_m2": 0.06, "contact_potential_eV": 0.12, "shortest_distance_across_A": 0.04}, "definitions": {"work_of_separation_J_per_m2": "The energy to part the interface into two relaxed slabs, with the film still strained.", "shortest_distance_across_A": "The shortest distance between an atom of the substrate and one of the film.", "contact_potential_eV": "The film's work function less the substrate's, on the bare faces that join.", "standard_errors": "Rough allowances for tied endings, a field in a slab, charge in r²SCAN's bands or a semimetal's gap on the k-mesh. They aren't statistical, and leave out the method's own error."}, "search": ["the learned potential PET-MAD, with D3's dispersion, relaxed 72 placings of 9 pairs of endings, and has a work of separation of 2.81 J/m² for this one", "LaCu₂ ends, before relaxing and in one cell of its face, in Cu, La at 1.2 Å, Cu at 2.5 Å", "SrGa₄ ends, before relaxing and in one cell of its face, in Ga, Ga at 0.5 Å, Sr at 1.6 Å, Ga at 2.6 Å"], "other_endings": ["in the same DFT with LaCu₂ ending in Cu, Cu at 1.2 Å, La at 2.5 Å and SrGa₄ ending in Ga, Ga at 0.5 Å, Ga at 1.5 Å, Ga at 2.0 Å, which ranks 0.05 J/m² behind: contact potential +0.50 eV and work of separation 2.57 J/m², with a bare work function of 4.02 eV for LaCu₂, a bare work function of 4.53 eV for SrGa₄ and Ga–Cu nearest across (its joined cell's furthest atom, of Cu, moved 1.70 Å; less sure, for a rearranged joined cell and a rearranged bare slab)", "in the same DFT with LaCu₂ ending in Cu, Cu at 1.2 Å, La at 2.5 Å, which ranks 0.15 J/m² behind: contact potential +0.25 eV and work of separation 2.57 J/m², with a bare work function of 4.02 eV for LaCu₂ and Ga–Cu nearest across (its joined cell's furthest atom, of Cu, moved 1.39 Å; less sure, for a rearranged joined cell and a rearranged bare slab)", "another pair of endings ties with the first, in this ranking or in the potential's alone, so its values could have come first"], "bonding": "shortest distance across 2.43 Å (Ga–Cu, the film's atom first); contacts within 1.17 times their covalent radii and 0.7 Å of both atoms' shortest: Ga–Cu 16.2 per nm² at 2.43–2.60 Å, Ga–La 4.0 per nm² at 3.11–3.17 Å", "structure": {"cell_A": [[0.0, 4.283, 0.0], [-11.544, 0.0, 0.0], [0.0, 0.0, 40.32]], "symbols": "Cu La Cu Cu La Cu Cu La Cu Cu La Cu Cu La Cu Cu La Cu Cu La Cu Cu La Cu Cu La Cu Cu La Cu Cu La Cu Cu La Cu Ga Ga Sr Ga Ga Ga Ga Sr Ga Ga Ga Ga Sr Ga Ga Ga Ga Sr Ga Ga Ga Ga Sr Ga Ga Ga Ga Sr Ga Ga", "substrate_atoms": 36, "positions_from_the_learned_potential_A": [[-5.78, 4.27, 7.25], [-7.7, 2.13, 8.39], [-5.77, 4.28, 9.63], [-5.77, 2.14, 10.82], [-7.7, 0.0, 12.06], [-5.77, 2.14, 13.3], [-5.77, 4.28, 14.53], [-7.71, 2.15, 15.74], [-5.75, 0.0, 16.97], [-5.77, 2.14, 18.23], [-7.72, 0.0, 19.36], [-6.13, 2.14, 20.7], [-1.93, 4.27, 7.25], [-3.85, 2.13, 8.39], [-1.92, 4.28, 9.63], [-1.92, 2.14, 10.82], [-3.85, 0.0, 12.06], [-1.92, 2.14, 13.3], [-1.92, 4.28, 14.53], [-3.84, 2.13, 15.76], [-1.93, 0.0, 16.99], [-1.94, 2.15, 18.26], [-3.85, 4.28, 19.44], [-1.97, 2.15, 20.74], [-9.62, 4.27, 7.25], [-0.0, 2.13, 8.39], [-9.62, 4.28, 9.63], [-9.62, 2.14, 10.82], [0.0, 0.0, 12.06], [-9.62, 2.14, 13.3], [-9.62, 4.28, 14.53], [-0.01, 2.14, 15.77], [-9.66, 0.01, 16.98], [-9.63, 2.15, 18.25], [-0.0, 0.0, 19.47], [-9.24, 2.14, 20.74], [-7.37, 2.14, 33.07], [-2.81, 2.14, 32.58], [-5.21, 4.28, 31.68], [-1.99, 4.28, 30.48], [-3.34, 2.14, 29.93], [-5.65, 2.15, 28.98], [-6.98, 0.0, 28.43], [-3.62, 4.28, 27.4], [-5.99, 2.14, 26.36], [-7.38, 0.0, 25.91], [-3.86, 2.14, 24.75], [-5.2, 4.28, 24.39], [-7.62, 2.14, 23.42], [-4.05, 2.14, 22.04], [-5.68, 0.0, 21.92], [-1.59, 4.28, 33.07], [-8.58, 4.28, 32.58], [-10.99, 2.14, 31.68], [-7.76, 2.14, 30.48], [-9.11, 4.28, 29.93], [-11.42, 0.0, 28.98], [-1.21, 2.14, 28.43], [-9.39, 2.14, 27.4], [-0.24, 0.0, 26.34], [-1.62, 2.14, 25.87], [-9.62, 4.28, 24.78], [-10.98, 2.14, 24.39], [-1.87, 4.28, 23.3], [-9.79, 0.01, 22.13], [-11.38, 2.15, 21.88]], "relaxed_positions_A": [[-5.78, 4.27, 7.25], [-7.7, 2.13, 8.39], [-5.77, 4.28, 9.63], [-5.77, 2.14, 10.82], [-7.7, 0.0, 12.06], [-5.77, 2.14, 13.3], [-5.77, 4.28, 14.53], [-7.7, 2.14, 15.72], [-5.72, 0.0, 16.97], [-5.77, 2.14, 18.22], [-7.69, 0.0, 19.35], [-6.04, 2.14, 20.71], [-1.93, 4.27, 7.25], [-3.85, 2.13, 8.39], [-1.92, 4.28, 9.63], [-1.92, 2.14, 10.82], [-3.85, 0.0, 12.06], [-1.92, 2.14, 13.3], [-1.92, 4.28, 14.53], [-3.83, 2.14, 15.76], [-1.91, 0.0, 17.01], [-1.91, 2.14, 18.27], [-3.84, 4.28, 19.45], [-1.94, 2.14, 20.76], [-9.62, 4.27, 7.25], [-0.0, 2.13, 8.39], [-9.62, 4.28, 9.63], [-9.62, 2.14, 10.82], [0.0, 0.0, 12.06], [-9.62, 2.14, 13.3], [-9.62, 4.28, 14.53], [-0.01, 2.14, 15.76], [-9.68, 0.0, 16.97], [-9.63, 2.14, 18.24], [0.0, 0.0, 19.49], [-9.28, 2.14, 20.74], [-7.39, 2.14, 33.19], [-2.84, 2.14, 32.69], [-5.24, 4.28, 31.8], [-2.02, 4.28, 30.6], [-3.37, 2.14, 30.04], [-5.67, 2.15, 29.1], [-7.01, 0.0, 28.54], [-3.65, 4.28, 27.52], [-6.03, 2.14, 26.42], [-7.41, -0.0, 26.0], [-3.88, 2.14, 24.85], [-5.21, 4.28, 24.46], [-7.65, 2.14, 23.47], [-4.0, 2.14, 22.1], [-5.66, 0.0, 21.97], [-1.62, 4.28, 33.19], [-8.61, 4.28, 32.69], [-11.01, 2.14, 31.8], [-7.79, 2.14, 30.6], [-9.14, 4.28, 30.04], [-11.45, 0.0, 29.1], [-1.24, 2.14, 28.54], [-9.42, 2.14, 27.52], [-0.27, 0.0, 26.43], [-1.64, 2.14, 25.99], [-9.65, 4.28, 24.84], [-10.99, 2.14, 24.51], [-1.86, 4.28, 23.42], [-9.79, 0.0, 22.14], [-11.38, 2.14, 21.96]], "largest_force_eV_per_A": 0.027}, "run_times": ["structure search with the learned potential PET-MAD and D3 (66 atoms): 188 s on 16 vCPUs (AMD EPYC).", "r²SCAN+rVV10 relaxation of a slab in our DFT code, 5 runs (30 to 66 atoms): 37 to 172 s each on 16 vCPUs (AMD EPYC, Intel Xeon).", "r²SCAN+rVV10 single point of a slab in our DFT code, 5 runs (30 to 66 atoms): 51 to 710 s each on 16 vCPUs (AMD EPYC, Intel Xeon).", "r²SCAN+rVV10 relaxation of a slab in our DFT code, 2 runs (66 atoms): 737 to 1,030 s each on 16 vCPUs (Intel Xeon).", "r²SCAN+rVV10 single point of a slab in our DFT code, 2 runs (66 atoms): 968 to 1,189 s each on 16 vCPUs (Intel Xeon)."]}